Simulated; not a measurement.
{"formula": "Rb3Ti3O(PO4)3(P2O7)", "space_group": "Pca2_1", "property": "a calculation that gave no result", "of": "the gap in a hybrid made for molecules, with unscreened exchange at long range", "method": {"name": "a long-range corrected hybrid, starting from the crystal as relaxed in r²SCAN", "program": "The DFT code and perhaps", "settings": {"hybrid": "LC-wPBE"}, "in_general": "CAM-B3LYP (Yanai et al., 2004) and LC-ωPBE (Vydrov and Scuseria, 2006) lack a crystal's screening. Spin–orbit coupling and zero-point motion are left out. Allowing for those, in our tests CAM-B3LYP's gaps were 1 to 3 eV too wide in semiconductors and main-group oxides, and LC-ωPBE's 4 to 5, reaching 5 and 7 with partly filled d shells. CAM-B3LYP was within about 1 eV in alkali halides and alkaline-earth fluorides. The DFT code gives the levels and the moments. Our own scripts find the band edges, taking levels between the k-mesh's points from a like hybrid of shorter range."}, "notes": ["Its times may leave out other runs that it had begun."], "structure": {"cell": {"a": 18.358, "b": 6.316, "c": 14.847}, "sites": [["Rb", "4a", 0.1486, 0.1321, 0], ["Rb", "4a", 0.1534, 0.1291, 0.5536], ["Rb", "4a", 0.176, 0.1513, 0.2785], ["Ti", "4a", 0.0444, 0.7439, 0.1528], ["Ti", "4a", 0.0514, 0.7441, 0.3897], ["Ti", "4a", 0.1476, 0.7524, 0.7811], ["P", "4a", 0.0025, 0.2457, 0.4204], ["P", "4a", 0.0101, 0.755, 0.6236], ["P", "4a", 0.1024, 0.2547, 0.7775], ["P", "4a", 0.2225, 0.641, 0.1284], ["P", "4a", 0.2269, 0.6437, 0.4373], ["O", "4a", 0.0164, 0.7587, 0.0198], ["O", "4a", 0.0285, 0.759, 0.5236], ["O", "4a", 0.0358, 0.4407, 0.1469], ["O", "4a", 0.0393, 0.0562, 0.1481], ["O", "4a", 0.0487, 0.4408, 0.3974], ["O", "4a", 0.0509, 0.0558, 0.3958], ["O", "4a", 0.0537, 0.2527, 0.8612], ["O", "4a", 0.0593, 0.2512, 0.6895], ["O", "4a", 0.067, 0.7594, 0.8627], ["O", "4a", 0.0705, 0.7481, 0.2696], ["O", "4a", 0.0818, 0.762, 0.6781], ["O", "4a", 0.1477, 0.7469, 0.117], ["O", "4a", 0.1509, 0.4527, 0.7795], ["O", "4a", 0.1546, 0.0645, 0.7805], ["O", "4a", 0.1556, 0.755, 0.4124], ["O", "4a", 0.2112, 0.7593, 0.8881], ["O", "4a", 0.2219, 0.4058, 0.1316], ["O", "4a", 0.2277, 0.4089, 0.4316], ["O", "4a", 0.2341, 0.7237, 0.5405], ["O", "4a", 0.2358, 0.7554, 0.7039]], "relaxed_in": "r²SCAN", "starting_structure": "a measured one from the Crystallography Open Database"}, "notes_on_the_results": {"notes": ["The run of LC-ωPBE didn't finish."]}, "run_times": {"this_calculation": ["LC-ωPBE single point (124 atoms, 4 k-points): 38 min on 32 vCPUs (Intel Xeon).", "The DFT code, double-range-separated hybrid single point with band energies, unfinished (124 atoms, 4 k-points, bands at 1 k-point): 13 h on 32 vCPUs (AMD EPYC).", "Together these used 421 vCPU-hours."]}}